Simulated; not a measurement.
{"series": "Wet etching by H₂SO₅, as an oxidant, with 3 further water molecules: Ge–H, with H or SiH₃ on the centre", "what_changes": "the number of SiH₃ groups on the centre", "about": "These values are gathered from the members' own records, and the series may have further members that aren't given here. A pair of members is compared in the methods that have both. The methods disagree on it if two put it in opposite orders, each by more than any stated margin, and it's otherwise too close to tell if one is within that margin. Signs are counted likewise. A percentage is null where the mean size is within the margin. Agreement between methods doesn't show that they're right.", "quantities": [{"quantity": "the free-energy barrier at 25 °C, in kJ/mol, as the largest rise from the separate reactants, their complex or an intermediate", "methods_and_checks": ["Each cluster is a free molecule, whose name gives the bond that breaks after a dash, or as atoms 1 and 2 of its SMILES, and one step's rate isn't a film's etch rate. The functionals' values are def2-TZVPD single points by PySCF 2.15.1, in SMD water unless another continuum is named, on B3LYP-D4's structures, which a learned potential proposed, and with B3LYP-D4's vibrations. Any CCSD(T) is Psi4 1.11's DLPNO, with MP2's correction to the basis limit and ωB97M-V's solvation. The separate reactants are the cluster alone, and the etchant with its waters, each at 1 mol/L but for water, which is pure. Every method's barrier is along the path whose top is the lowest found by ωB97M-V, though it may start from a minimum beside that path, and every method's highest free energy is on that same path, which needn't be the lowest by the other methods. These calculations missed their check against measurements. ωB97M-V's barriers are 13 kJ/mol (17%) off on average for molecules in water, and order 49 of 53 clearly different pairs rightly, but its differences are about as far off as the measured ones are large. Against films' etch rates it's 27 kJ/mol (30%) off for Si, Ge and their compounds, and 44 (54%) too low for metals' oxides. It orders only 24 of 35 clear pairs of films rightly, and wrongly makes nitride faster than silica in dilute HF, and Ge slower than Si in H₂O₂.", "In our oxidations by peroxides, ωB97M-V is on average 14 kJ/mol (about 12% of the barrier) above CCSD(T) at 100 highest saddles whose O–O is over 1.7 Å, by up to 49, but on average level with it at 292 shorter ones. So a barrier with a long O–O is probably too high, and its choice between two mechanisms with unlike O–O lengths is unreliable.", "The products' complex is the lowest oxidised form that was found, which may lie further steps beyond the last saddle.", "The etchant's parts start together, and the cost of bringing them together from a dilute bath is left out."], "members": [{"member": "GeH₃–H", "note": "Oxidation in one step. Its zero leaves out the coming together of HSO₅⁻ and H₃O⁺ from a dilute bath, whose free energy is +20 kJ/mol by ωB97M-V at 1 mol/L, from three waters round each. Its record lists a doubt.", "ωB97M-V": 132.0, "PBE0-D3(BJ)": 96.9, "r²SCAN-D4": 65.8, "LC-ωPBE-D3(BJ)": 147.0, "ωB97M-V in C-PCM": 154.8}, {"member": "GeH₂(SiH₃)–H", "note": "Oxidation in one step. Its zero leaves out the coming together of HSO₅⁻ and H₃O⁺ from a dilute bath, whose free energy is +20 kJ/mol by ωB97M-V at 1 mol/L, from three waters round each. Its record lists a doubt.", "ωB97M-V": 133.3, "PBE0-D3(BJ)": 103.5, "r²SCAN-D4": 73.7, "LC-ωPBE-D3(BJ)": 150.6, "ωB97M-V in C-PCM": 148.6}, {"member": "GeH(SiH₃)₂–H", "note": "Oxidation in one step. Its zero leaves out the coming together of HSO₅⁻ and H₃O⁺ from a dilute bath, whose free energy is +20 kJ/mol by ωB97M-V at 1 mol/L, from three waters round each. Its record lists a doubt.", "ωB97M-V": 129.6, "PBE0-D3(BJ)": 100.1, "r²SCAN-D4": 71.0, "LC-ωPBE-D3(BJ)": 146.1, "ωB97M-V in C-PCM": 144.3}, {"member": "Ge(SiH₃)₃–H", "note": "Oxidation in one step. Its zero leaves out the coming together of HSO₅⁻ and H₃O⁺ from a dilute bath, whose free energy is +20 kJ/mol by ωB97M-V at 1 mol/L, from three waters round each. Its record lists a doubt.", "ωB97M-V": 125.6, "PBE0-D3(BJ)": 92.4, "r²SCAN-D4": 63.0, "LC-ωPBE-D3(BJ)": 138.5, "ωB97M-V in C-PCM": 137.4}], "agreement": {"margin": 4.0, "all methods": {"on_each_member's_sign": {"agree": 4, "disagree": 0}, "on_each_pair's_order": {"agree": 1, "disagree": 2, "too_close_to_tell": 3}}, "PBE0-D3(BJ) against ωB97M-V": {"on_each_member's_sign": {"agree": 4, "disagree": 0}, "on_each_pair's_order": {"agree": 2, "disagree": 0, "too_close_to_tell": 4}, "mean_difference": -31.9, "mean_absolute_difference_as_percent_of_the_mean_size": 24.5, "mean_absolute_difference_in_changes_between_members_as_percent_of_their_mean_size": 79.2}, "r²SCAN-D4 against ωB97M-V": {"on_each_member's_sign": {"agree": 4, "disagree": 0}, "on_each_pair's_order": {"agree": 1, "disagree": 0, "too_close_to_tell": 5}, "mean_difference": -61.8, "mean_absolute_difference_as_percent_of_the_mean_size": 47.5, "mean_absolute_difference_in_changes_between_members_as_percent_of_their_mean_size": 101.2}, "LC-ωPBE-D3(BJ) against ωB97M-V": {"on_each_member's_sign": {"agree": 4, "disagree": 0}, "on_each_pair's_order": {"agree": 2, "disagree": 0, "too_close_to_tell": 4}, "mean_difference": 15.4, "mean_absolute_difference_as_percent_of_the_mean_size": 11.9, "mean_absolute_difference_in_changes_between_members_as_percent_of_their_mean_size": 57.6}, "ωB97M-V in C-PCM against ωB97M-V": {"on_each_member's_sign": {"agree": 4, "disagree": 0}, "on_each_pair's_order": {"agree": 2, "disagree": 0, "too_close_to_tell": 4}, "mean_difference": 16.2, "mean_absolute_difference_as_percent_of_the_mean_size": 12.4, "mean_absolute_difference_in_changes_between_members_as_percent_of_their_mean_size": 131.8}}}, {"quantity": "the path's highest free energy above the separate reactants at 25 °C, in kJ/mol", "methods_and_checks": ["Each cluster is a free molecule, whose name gives the bond that breaks after a dash, or as atoms 1 and 2 of its SMILES, and one step's rate isn't a film's etch rate. The functionals' values are def2-TZVPD single points by PySCF 2.15.1, in SMD water unless another continuum is named, on B3LYP-D4's structures, which a learned potential proposed, and with B3LYP-D4's vibrations. Any CCSD(T) is Psi4 1.11's DLPNO, with MP2's correction to the basis limit and ωB97M-V's solvation. The separate reactants are the cluster alone, and the etchant with its waters, each at 1 mol/L but for water, which is pure. Every method's barrier is along the path whose top is the lowest found by ωB97M-V, though it may start from a minimum beside that path, and every method's highest free energy is on that same path, which needn't be the lowest by the other methods. These calculations missed their check against measurements. ωB97M-V's barriers are 13 kJ/mol (17%) off on average for molecules in water, and order 49 of 53 clearly different pairs rightly, but its differences are about as far off as the measured ones are large. Against films' etch rates it's 27 kJ/mol (30%) off for Si, Ge and their compounds, and 44 (54%) too low for metals' oxides. It orders only 24 of 35 clear pairs of films rightly, and wrongly makes nitride faster than silica in dilute HF, and Ge slower than Si in H₂O₂.", "In our oxidations by peroxides, ωB97M-V is on average 14 kJ/mol (about 12% of the barrier) above CCSD(T) at 100 highest saddles whose O–O is over 1.7 Å, by up to 49, but on average level with it at 292 shorter ones. So a barrier with a long O–O is probably too high, and its choice between two mechanisms with unlike O–O lengths is unreliable.", "The products' complex is the lowest oxidised form that was found, which may lie further steps beyond the last saddle.", "The etchant's parts start together, and the cost of bringing them together from a dilute bath is left out."], "members": [{"member": "GeH₃–H", "ωB97M-V": 132.0, "PBE0-D3(BJ)": 96.9, "r²SCAN-D4": 65.8, "LC-ωPBE-D3(BJ)": 147.0, "ωB97M-V in C-PCM": 154.8}, {"member": "GeH₂(SiH₃)–H", "ωB97M-V": 133.3, "PBE0-D3(BJ)": 103.5, "r²SCAN-D4": 73.7, "LC-ωPBE-D3(BJ)": 150.6, "ωB97M-V in C-PCM": 148.6}, {"member": "GeH(SiH₃)₂–H", "ωB97M-V": 129.6, "PBE0-D3(BJ)": 100.1, "r²SCAN-D4": 71.0, "LC-ωPBE-D3(BJ)": 146.1, "ωB97M-V in C-PCM": 144.3}, {"member": "Ge(SiH₃)₃–H", "ωB97M-V": 125.6, "PBE0-D3(BJ)": 92.4, "r²SCAN-D4": 63.0, "LC-ωPBE-D3(BJ)": 138.5, "ωB97M-V in C-PCM": 137.4}], "agreement": {"margin": 4.0, "all methods": {"on_each_member's_sign": {"agree": 4, "disagree": 0}, "on_each_pair's_order": {"agree": 1, "disagree": 2, "too_close_to_tell": 3}}, "PBE0-D3(BJ) against ωB97M-V": {"on_each_member's_sign": {"agree": 4, "disagree": 0}, "on_each_pair's_order": {"agree": 2, "disagree": 0, "too_close_to_tell": 4}, "mean_difference": -31.9, "mean_absolute_difference_as_percent_of_the_mean_size": 24.5, "mean_absolute_difference_in_changes_between_members_as_percent_of_their_mean_size": 79.2}, "r²SCAN-D4 against ωB97M-V": {"on_each_member's_sign": {"agree": 4, "disagree": 0}, "on_each_pair's_order": {"agree": 1, "disagree": 0, "too_close_to_tell": 5}, "mean_difference": -61.8, "mean_absolute_difference_as_percent_of_the_mean_size": 47.5, "mean_absolute_difference_in_changes_between_members_as_percent_of_their_mean_size": 101.2}, "LC-ωPBE-D3(BJ) against ωB97M-V": {"on_each_member's_sign": {"agree": 4, "disagree": 0}, "on_each_pair's_order": {"agree": 2, "disagree": 0, "too_close_to_tell": 4}, "mean_difference": 15.4, "mean_absolute_difference_as_percent_of_the_mean_size": 11.9, "mean_absolute_difference_in_changes_between_members_as_percent_of_their_mean_size": 57.6}, "ωB97M-V in C-PCM against ωB97M-V": {"on_each_member's_sign": {"agree": 4, "disagree": 0}, "on_each_pair's_order": {"agree": 2, "disagree": 0, "too_close_to_tell": 4}, "mean_difference": 16.2, "mean_absolute_difference_as_percent_of_the_mean_size": 12.4, "mean_absolute_difference_in_changes_between_members_as_percent_of_their_mean_size": 131.8}}}, {"quantity": "the free energy of the whole reaction with the neutral reagent, between separate molecules with no explicit water at 25 °C, in kJ/mol", "methods_and_checks": ["Each cluster is a free molecule, whose name gives the bond that breaks after a dash, or as atoms 1 and 2 of its SMILES, and one step's rate isn't a film's etch rate. The functionals' values are def2-TZVPD single points by PySCF 2.15.1, in SMD water unless another continuum is named, on B3LYP-D4's structures, which a learned potential proposed, and with B3LYP-D4's vibrations. Any CCSD(T) is Psi4 1.11's DLPNO, with MP2's correction to the basis limit and ωB97M-V's solvation. The separate reactants are the cluster alone, and the etchant with its waters, each at 1 mol/L but for water, which is pure.", "Against eight measured equilibria, ωB97M-V's net reactions are 28 kJ/mol (109%) too favourable for the four in which HF replaces a borate's OH, and 6 (47%) off on average for the rest."], "members": [{"member": "GeH₃–H", "ωB97M-V": -378.2, "PBE0-D3(BJ)": -373.1, "r²SCAN-D4": -365.7, "LC-ωPBE-D3(BJ)": -382.4, "CCSD(T)": -385.5, "ωB97M-V in C-PCM": -369.5}, {"member": "GeH₂(SiH₃)–H", "ωB97M-V": -373.6, "PBE0-D3(BJ)": -368.1, "r²SCAN-D4": -360.9, "LC-ωPBE-D3(BJ)": -377.6, "CCSD(T)": -380.3, "ωB97M-V in C-PCM": -365.8}, {"member": "GeH(SiH₃)₂–H", "ωB97M-V": -368.2, "PBE0-D3(BJ)": -363.8, "r²SCAN-D4": -357.2, "LC-ωPBE-D3(BJ)": -372.0, "CCSD(T)": -374.6, "ωB97M-V in C-PCM": -360.6}, {"member": "Ge(SiH₃)₃–H", "ωB97M-V": -362.5, "PBE0-D3(BJ)": -357.9, "r²SCAN-D4": -351.6, "LC-ωPBE-D3(BJ)": -365.9, "CCSD(T)": -368.6, "ωB97M-V in C-PCM": -355.6}], "agreement": {"margin": 4.0, "all methods": {"on_each_member's_sign": {"agree": 4, "disagree": 0}, "on_each_pair's_order": {"agree": 4, "disagree": 0, "too_close_to_tell": 2}}, "PBE0-D3(BJ) against ωB97M-V": {"on_each_member's_sign": {"agree": 4, "disagree": 0}, "on_each_pair's_order": {"agree": 6, "disagree": 0}, "mean_difference": 4.9, "mean_absolute_difference_as_percent_of_the_mean_size": 1.3, "mean_absolute_difference_in_changes_between_members_as_percent_of_their_mean_size": 7.2}, "r²SCAN-D4 against ωB97M-V": {"on_each_member's_sign": {"agree": 4, "disagree": 0}, "on_each_pair's_order": {"agree": 5, "disagree": 0, "too_close_to_tell": 1}, "mean_difference": 11.8, "mean_absolute_difference_as_percent_of_the_mean_size": 3.2, "mean_absolute_difference_in_changes_between_members_as_percent_of_their_mean_size": 13.1}, "LC-ωPBE-D3(BJ) against ωB97M-V": {"on_each_member's_sign": {"agree": 4, "disagree": 0}, "on_each_pair's_order": {"agree": 6, "disagree": 0}, "mean_difference": -3.85, "mean_absolute_difference_as_percent_of_the_mean_size": 1.0, "mean_absolute_difference_in_changes_between_members_as_percent_of_their_mean_size": 5.0}, "CCSD(T) against ωB97M-V": {"on_each_member's_sign": {"agree": 4, "disagree": 0}, "on_each_pair's_order": {"agree": 6, "disagree": 0}, "mean_difference": -6.63, "mean_absolute_difference_as_percent_of_the_mean_size": 1.8, "mean_absolute_difference_in_changes_between_members_as_percent_of_their_mean_size": 7.4}, "ωB97M-V in C-PCM against ωB97M-V": {"on_each_member's_sign": {"agree": 4, "disagree": 0}, "on_each_pair's_order": {"agree": 5, "disagree": 0, "too_close_to_tell": 1}, "mean_difference": 7.75, "mean_absolute_difference_as_percent_of_the_mean_size": 2.1, "mean_absolute_difference_in_changes_between_members_as_percent_of_their_mean_size": 10.7}}}]}